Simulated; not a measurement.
{"formula": "Ni2Ru3Ir6", "space_group": "P-1", "property": "band gap", "method": {"name": "HSE06, without phonons or spin–orbit coupling", "program": "dft", "known_error": "In our tests HSE06 closed several narrow gaps, of up to 0.3 eV, and an optical one of 0.75 eV. A zero can also be false where the real crystal has a lower symmetry."}, "values": {"band_gap_eV": 0.0, "band_gap_with_spin_orbit_eV": null}, "structure": {"cell": {"a": 4.643, "b": 5.946, "c": 5.953, "alpha": 107.23, "beta": 104.95, "gamma": 97.44}, "sites": [["Ni", "2i", 0.2677, 0.4515, 0.0869], ["Ru", "1a", 0, 0, 0], ["Ru", "2i", 0.0882, 0.8177, 0.3682], ["Ir", "2i", 0.1822, 0.6334, 0.7331], ["Ir", "2i", 0.363, 0.2734, 0.4504], ["Ir", "2i", 0.4555, 0.0929, 0.8161]], "relaxed_in": "r²SCAN", "starting_structure": "a calculated one from the Alexandria database"}, "ground_state": {"method": "r²SCAN", "program": "dft", "energy_above_hull_meV_per_atom": 58, "band_gap_eV": 0.0, "band_gap_with_spin_orbit_eV": 0.0, "magnetic_order": "none"}, "notes_on_the_results": {"notes": ["HSE06 with spin–orbit coupling wasn't run, since so plain a metal would have no gap with it either."]}, "run_times": {"this_property": ["HSE06 single point with band energies (11 atoms, 96 k-points, bands at 12 k-points): 60 s on 16 vCPUs (Intel Xeon)."]}}